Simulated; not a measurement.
{"formula": "FrCoFeF6", "space_group": "Imma", "property": "electric field gradients and quadrupole couplings", "method": {"name": "r²SCAN+U (U = 2.3 eV on Co and 2.5 eV on Fe)", "program": "dft", "known_error": "In our tests on 74 crystals, none a known magnet or with a U, 83 quadrupole couplings lay typically 10% from the measured ones, but small ones can be far off, and in four salts with nearly degenerate d orbitals Fe's Mössbauer splittings were mostly 1.6 to 3 times too large."}, "notes": ["The gradients are for atoms at rest. Vzz is the tensor's principal value of largest size. A coupling is the size of eQVzz/h, for the isotope's tabulated quadrupole moment Q (Stone, IAEA, INDC(NDS)-0833, 2021). A site's number counts its element's sites in the structure's order.", "We haven't compared a gradient at Fr with measurement, so the known error doesn't cover it.", "The gradients are those of the magnetic state, whose order, uneven filling of the orbitals or slight distortion can give a site a gradient or an asymmetry that the structure's symmetry forbids. Where it makes a site's atoms differ, the largest is given. An NQR line leaves out the hyperfine field of that order, which would split it.", "The values leave out spin–orbit coupling.", "The remaining notes are on the crystal's structure and ground state.", "Nearly all the compounds of Fr from which the hull is built are copies of like elements' compounds, so a missing competing phase is likelier than usual.", "In our tests on five chlorides and bromides, the gap in r²SCAN with a U was up to 1.5 eV too narrow. We have tested no fluoride, whose gap may be several eV too narrow.", "r²SCAN+U can choose the wrong magnetic order, or give one to a crystal that really has none."], "caution": "The crystal's structure or ground state is in some doubt; see the notes after the results.", "values": {"sites": {"Fr": {"Vzz_1e21_V_per_m2": 0.91, "asymmetry": 0.22}, "Co": {"Vzz_1e21_V_per_m2": -9.99, "asymmetry": 0.04, "Vzz_axis": "at 86° to its shortest bond (to F)", "isotope": "59Co", "quadrupole_coupling_size_MHz": 101, "highest_NQR_line_MHz": 21.7}, "Fe": {"Vzz_1e21_V_per_m2": 4.37, "asymmetry": 0.15}, "F1": {"Vzz_1e21_V_per_m2": 7.14, "asymmetry": 0.06}, "F2": {"Vzz_1e21_V_per_m2": 8.47, "asymmetry": 0.33}, "F3": {"Vzz_1e21_V_per_m2": 8.26, "asymmetry": 0.32}}}, "structure": {"cell": {"a": 7.374, "b": 7.425, "c": 10.572}, "sites": [["Fr", "4e", 0, 0.25, 0.6182], ["Co", "4c", 0.25, 0.25, 0.25], ["Fe", "4a", 0, 0, 0], ["F", "4e", 0, 0.25, 0.3218], ["F", "4e", 0, 0.25, 0.9356], ["F", "16j", 0.1864, 0.0542, 0.1209]], "relaxed_in": "r²SCAN+U (U = 2.3 eV on Co and 2.5 eV on Fe)", "starting_structure": "a guess, made by putting other elements into another crystal's structure, with its cell estimated from like compounds, by learned potentials and a fit to DFT's volumes"}, "ground_state": {"method": "r²SCAN+U", "program": "dft", "energy_above_hull_meV_per_atom": 0, "magnetic_order": "ferrimagnetic"}, "notes_on_the_results": {"notes": ["Among the atoms of Co, Vzz lies along 2 different directions.", "By Löwdin's projections, Co's d orbitals hold 7.18 electrons, and dxy + dx²−y² − (dxz + dyz)/2 − dz² is −0.42, with z along the axis of Vzz. These counts move charge from anions to cations, so they compare only between sites with like neighbours, and to about 0.03 electron. A positive imbalance makes Vzz more positive, but uneven p orbitals, which aren't counted, often outweigh it.", "The remaining notes are on the crystal's structure and ground state.", "The electrons with a U may settle in several states, and this is the lowest that a search found in this cell."]}, "run_times": {"this_property": ["r²SCAN+U single point with electric field gradients (18 atoms, 128 k-points, spin-polarised): 12 s on 16 vCPUs (AMD EPYC).", "r²SCAN+U single point (18 atoms, 128 k-points, spin-polarised): 25 s on 16 vCPUs (Intel Xeon).", "Together these used 9.9 vCPU-minutes."]}}